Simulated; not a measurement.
{"formula": "Fr3AuSe2", "space_group": "R-3c", "property": "Mössbauer parameters", "of": {"nucleus": "197Au"}, "method": {"name": "r²SCAN+rVV10", "program": "dft", "known_error": "Those of linear gold(I) were 11 to 38% too small, and those of square-planar gold(III) up to 1.9 mm/s off, most of all where the measured one is near zero."}, "notes": ["Spin–orbit coupling is left out, which can move the gradients at and beside Au. In our tests it moved some heavy elements' by next to nothing, and Bi's in Bi₂Se₃ by over half.", "The line was fitted to shifts from −1.47 to +2.45 mm/s, so one outside that range may be further off.", "The remaining notes are on the crystal's structure and ground state.", "Nearly all the compounds of Fr from which the hull is built are copies of like elements' compounds, so a missing competing phase is likelier than usual.", "The gap in r²SCAN+rVV10 is typically 20 to 30% too narrow, by our tests."], "structure": {"cell": {"a": 9.914, "c": 19.077}, "sites": [["Fr", "18e", 0.2886, 0, 0.25], ["Au", "6b", 0, 0, 0], ["Se", "12c", 0, 0, 0.1275]], "relaxed_in": "r²SCAN+rVV10", "starting_structure": "a guess, made by putting other elements into another crystal's structure, with its cell estimated from like compounds, by learned potentials and a fit to DFT's volumes"}, "values": {"sites": {"Au": {"isomer_shift_mm_per_s": null, "quadrupole_splitting_mm_per_s": -5.66, "Vzz_1e21_V_per_m2": -53.4, "asymmetry": 0, "Vzz_axis": "along c (towards a neighbouring Se)"}}}, "ground_state": {"method": "r²SCAN+rVV10", "program": "dft", "energy_above_hull_meV_per_atom": 0, "magnetic_order": "none"}, "notes_on_the_results": {"notes": ["The parameters are for atoms at rest. Velocities are for the γ ray of 77.3 keV. The splitting has the sign of eQVzz, for the ground level's tabulated quadrupole moment Q of +547 mb (Stone, IAEA, INDC(NDS)-0833, 2021).", "At Au the isomer shift comes out as +3.52 mm/s.", "By Löwdin's projections in the DFT code, Au's d orbitals hold 9.73 electrons, and dxy + dx²−y² − (dxz + dyz)/2 − dz² is +0.23, with z along the axis of Vzz. These counts move charge from anions to cations, so they compare only between sites with like neighbours, and to about 0.03 electron. A positive imbalance makes Vzz more positive, but uneven p orbitals, which aren't counted, often outweigh it.", "The isomer shift is against a source in Pt, from the density at the nucleus by a straight line that is fitted to the measured shifts of 12 sites. It misses those by nearly a fifth of their range, so the shift isn't given as a value."]}, "run_times": {"this_property": ["r²SCAN+rVV10 single point with electric field gradients (12 atoms, 80 k-points): 11 s on 4 vCPUs (Intel Xeon).", "r²SCAN+rVV10 single point (12 atoms, 80 k-points): 1.7 min on 4 vCPUs (Intel Xeon).", "Together these used 7.5 vCPU-minutes."]}}